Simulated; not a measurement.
{"material": "amorphous Nd₀.₆Sc₀.₄O₁.₀₉N₀.₂₇ on GaN", "family": "amorphous insulators on GaN and silicon carbide", "design": {"channel": "GaN", "host": "Nd", "guest": "Sc", "share": 0.4, "nitrogen": 0.2}, "what": "one cell of amorphous Nd₀.₆Sc₀.₄O₁.₀₉N₀.₂₇", "formula": "Nd25Sc17N12O45", "method": "Quenched from the melt with the learned potential PET-MAD, which also gave the vibrations, and relaxed with its cell in r²SCAN (our DFT code). The gap with vibrations is from one snapshot, so its difference from the gap at rest is noisy. A gap is at Γ. It passes over one filled level for every 20 anions, and up to as many empty ones that are spread over fewer than ten atoms. The optical permittivity is from r²SCAN in VASP.", "check_against_measurements": {"summary": "Barriers for holes were compared with 18 photoemission values from three groups, mostly of simple oxides on GaN. A change of insulator within one group's values was 0.63 eV off, against 1.03 eV for predicting no change, but among the metal oxides alone it was hardly better than predicting no change. Barriers for electrons failed the same check (1.6 eV off, no better than no change), and oxynitrides, the interface's own dipole and the other properties are unchecked.", "properties": {"barrier for holes": {"bar": "missed, with an error in a change of 0.63 eV, where 0.5 was allowed and predicting no change gives 1.03", "least_change_taken_as_resolved": "0.65 eV"}}, "failed": {"barrier for electrons": "an error in a change of 1.63 eV, against a bar of 0.50 and 1.60 for predicting no change"}}, "known_limit": "Against 12 measured cases on GaN and SiC, ten of this method's conduction edges were within about 0.8 eV, as often high as low. MgO's was about 3 eV too low, and that of an oxide of Al and Ti 1.5 eV too high. So a change in the barrier for electrons between insulators was no better than predicting none. Where our DFT code holds a lanthanide's 4f shell in the core, it uses pslibrary's PAW files with an added f projector. That projector was set by agreement with VASP, so a repeat in VASP isn't wholly independent.", "caveats": ["The learned potential treated Nd as La. DFT has Nd with its 4f shell in the core, so the edges leave out any 4f levels.", "By our own rule, a cell is partly crystallised if its cations' strongest Bragg peak is over half a perfect crystal's. Glassy ones have 0.15 to 0.4 of it, and some lie between.", "The hybrid's gaps of these glasses can miss those of real films by about 2 eV either way. Silica's is 9.9 eV against a measured 8.9 (Afanas'ev and Stesmans, 2000), and MgO's barriers on GaN are 2.3 eV for holes and 0.1 for electrons, against a measured 1.2 and 2.8 (Supardan and colleagues, 2019)."], "quench_ps": 13.8, "partly_crystallised": false, "density_g_cm3": 5.769, "optical_permittivity_zz": 4.839, "gap_ev": {"r2scan": 2.922, "hse06": 3.684, "dielectric_dependent_pbe0": 4.089, "dielectric_dependent_pbe0_with_vibrations": 3.849}, "cations": {"Nd": {"anions_around": 6.76, "median_bond_angstrom": 2.467}, "Sc": {"anions_around": 5.0, "median_bond_angstrom": 2.083}}, "largest_force_left_ev_angstrom": 0.009, "structure_from_learned_potential": {"lattice_angstrom": [[11.651, 0.0, 0.0], [0.0, 11.651, 0.0], [0.0, 0.0, 11.651]], "sites_fractional": [["O", 0.3324, 0.9559, 0.3736], ["Nd", 0.9175, 0.9855, 0.4375], ["Nd", 0.0901, 0.6997, 0.4186], ["O", 0.2129, 0.5499, 0.3343], ["N", 0.6347, 0.9109, 0.9294], ["Sc", 0.1348, 0.3504, 0.9257], ["O", 0.3652, 0.107, 0.1896], ["Nd", 0.7128, 0.99, 0.7449], ["Sc", 0.9518, 0.5167, 0.6179], ["O", 0.1711, 0.5141, 0.9465], ["Nd", 0.1225, 0.7168, 0.8862], ["O", 0.7731, 0.5423, 0.27], ["O", 0.6002, 0.4291, 0.8434], ["O", 0.4492, 0.3463, 0.5133], ["N", 0.3062, 0.7384, 0.4966], ["Nd", 0.2361, 0.5987, 0.1337], ["O", 0.7911, 0.8555, 0.5446], ["O", 0.2364, 0.2458, 0.0092], ["Nd", 0.4523, 0.8256, 0.834], ["O", 0.1928, 0.3149, 0.7704], ["O", 0.7827, 0.2615, 0.1561], ["Nd", 0.9004, 0.5501, 0.1113], ["O", 0.2648, 0.3171, 0.2794], ["O", 0.2683, 0.787, 0.7439], ["Sc", 0.3513, 0.7859, 0.3246], ["O", 0.2984, 0.7288, 0.9926], ["O", 0.1942, 0.7823, 0.2462], ["N", 0.5347, 0.6567, 0.922], ["Nd", 0.9996, 0.0186, 0.8604], ["Sc", 0.8687, 0.4285, 0.3527], ["Nd", 0.7421, 0.6827, 0.4239], ["Sc", 0.3109, 0.3796, 0.6346], ["O", 0.9221, 0.3506, 0.6651], ["O", 0.8486, 0.0708, 0.2582], ["O", 0.1066, 0.8945, 0.9779], ["O", 0.2874, 0.1302, 0.5647], ["O", 0.9984, 0.2396, 0.9625], ["Nd", 0.7169, 0.6054, 0.8519], ["O", 0.4352, 0.8655, 0.1755], ["O", 0.1744, 0.3697, 0.5275], ["O", 0.5183, 0.0892, 0.7851], ["Sc", 0.2495, 0.6494, 0.6415], ["Nd", 0.5552, 0.7235, 0.1134], ["O", 0.0544, 0.873, 0.5397], ["Sc", 0.6315, 0.9323, 0.4924], ["Nd", 0.2658, 0.9352, 0.092], ["Nd", 0.5827, 0.4517, 0.6219], ["O", 0.3853, 0.9884, 0.9452], ["Nd", 0.9932, 0.2052, 0.1732], ["Sc", 0.545, 0.0559, 0.9825], ["O", 0.5657, 0.5793, 0.4781], ["Nd", 0.8442, 0.2901, 0.8512], ["O", 0.0382, 0.683, 0.0779], ["N", 0.0645, 0.6476, 0.6609], ["Nd", 0.4261, 0.463, 0.3362], ["Sc", 0.8047, 0.2254, 0.5913], ["O", 0.8078, 0.4606, 0.9636], ["N", 0.3791, 0.5356, 0.681], ["O", 0.4762, 0.2371, 0.9851], ["N", 0.9982, 0.3914, 0.2401], ["Sc", 0.7636, 0.0934, 0.0913], ["Nd", 0.2402, 0.9241, 0.5908], ["O", 0.0424, 0.1521, 0.4371], ["Sc", 0.1322, 0.4091, 0.3633], ["N", 0.6986, 0.1763, 0.9401], ["Nd", 0.2333, 0.1268, 0.3548], ["O", 0.9791, 0.521, 0.4451], ["Nd", 0.3128, 0.1497, 0.8416], ["Nd", 0.0821, 0.2104, 0.6265], ["Sc", 0.9089, 0.7671, 0.655], ["Nd", 0.633, 0.3579, 0.0694], ["Nd", 0.4049, 0.5087, 0.8927], ["Nd", 0.6834, 0.194, 0.3294], ["N", 0.5363, 0.877, 0.6322], ["O", 0.1115, 0.0367, 0.2069], ["N", 0.8725, 0.8417, 0.8109], ["Sc", 0.4777, 0.0026, 0.268], ["Nd", 0.0027, 0.8666, 0.1658], ["O", 0.8808, 0.9769, 0.0367], ["N", 0.8857, 0.1194, 0.718], ["Sc", 0.3635, 0.2754, 0.1257], ["N", 0.5753, 0.8057, 0.3892], ["N", 0.8033, 0.6117, 0.6422], ["O", 0.9254, 0.7893, 0.3346], ["O", 0.161, 0.0514, 0.7493], ["Nd", 0.4799, 0.1521, 0.5851], ["O", 0.7688, 0.329, 0.45], ["O", 0.4185, 0.641, 0.2392], ["O", 0.3931, 0.4482, 0.0915], ["O", 0.422, 0.2921, 0.739], ["Sc", 0.485, 0.7315, 0.5308], ["O", 0.6085, 0.0594, 0.155], ["O", 0.5425, 0.074, 0.4109], ["Sc", 0.79, 0.8465, 0.9665], ["Sc", 0.5701, 0.2522, 0.829], ["O", 0.7614, 0.6961, 0.0442], ["O", 0.5352, 0.3199, 0.2372], ["O", 0.7457, 0.0859, 0.5045], ["O", 0.6607, 0.2607, 0.6741]]}, "structure_after_r2scan": {"lattice_angstrom": [[11.128, 0.169, 0.46], [0.169, 11.687, 0.221], [0.46, 0.221, 11.662]], "sites_fractional": [["O", 0.3282, 0.9453, 0.3701], ["Nd", 0.9162, 0.9915, 0.4421], ["Nd", 0.0976, 0.7018, 0.416], ["O", 0.2204, 0.5421, 0.3375], ["N", 0.6379, 0.9078, 0.9156], ["Sc", 0.1147, 0.36, 0.9386], ["O", 0.3637, 0.106, 0.1943], ["Nd", 0.7283, 0.0086, 0.736], ["Sc", 0.9367, 0.5149, 0.6011], ["O", 0.1358, 0.527, 0.9617], ["Nd", 0.1211, 0.7384, 0.9126], ["O", 0.7794, 0.5577, 0.2608], ["O", 0.6001, 0.4256, 0.8405], ["O", 0.4562, 0.3379, 0.5135], ["N", 0.3047, 0.7262, 0.4978], ["Nd", 0.2359, 0.5963, 0.141], ["O", 0.7872, 0.8701, 0.5779], ["O", 0.2125, 0.257, 0.0343], ["Nd", 0.4466, 0.8475, 0.8272], ["O", 0.1781, 0.32, 0.7844], ["O", 0.7853, 0.2664, 0.1548], ["Nd", 0.9036, 0.5502, 0.0926], ["O", 0.2597, 0.309, 0.2882], ["O", 0.2551, 0.7778, 0.7508], ["Sc", 0.3795, 0.7736, 0.3269], ["O", 0.3156, 0.7229, 0.0007], ["O", 0.2087, 0.7748, 0.2494], ["N", 0.5359, 0.666, 0.8755], ["Nd", 0.0087, 0.019, 0.8676], ["Sc", 0.8627, 0.4335, 0.3392], ["Nd", 0.7446, 0.6785, 0.4192], ["Sc", 0.3134, 0.3846, 0.6374], ["O", 0.9266, 0.3482, 0.65], ["O", 0.8505, 0.0706, 0.2582], ["O", 0.1184, 0.9103, 0.0027], ["O", 0.2869, 0.1222, 0.5477], ["O", 0.9875, 0.2192, 0.9649], ["Nd", 0.7224, 0.5942, 0.8319], ["O", 0.4586, 0.8655, 0.1748], ["O", 0.177, 0.3747, 0.5337], ["O", 0.5219, 0.0876, 0.7824], ["Sc", 0.2325, 0.648, 0.6482], ["Nd", 0.5381, 0.7145, 0.0738], ["O", 0.0611, 0.8844, 0.5411], ["Sc", 0.616, 0.9242, 0.5027], ["Nd", 0.2693, 0.935, 0.1234], ["Nd", 0.6067, 0.4414, 0.6063], ["O", 0.3819, 0.9931, 0.9592], ["Nd", 0.0037, 0.2113, 0.1689], ["Sc", 0.5489, 0.0497, 0.9888], ["O", 0.5608, 0.5647, 0.4591], ["Nd", 0.8489, 0.2859, 0.8354], ["O", 0.0259, 0.6995, 0.1002], ["N", 0.0482, 0.6456, 0.6313], ["Nd", 0.4303, 0.4614, 0.3457], ["Sc", 0.8313, 0.2258, 0.5706], ["O", 0.8185, 0.4503, 0.9506], ["N", 0.381, 0.5389, 0.6697], ["O", 0.4686, 0.2316, 0.986], ["N", 0.0051, 0.3977, 0.2259], ["Sc", 0.7757, 0.1037, 0.0874], ["Nd", 0.2665, 0.9195, 0.5864], ["O", 0.0116, 0.173, 0.4584], ["Sc", 0.1271, 0.4076, 0.3709], ["N", 0.7011, 0.1763, 0.9365], ["Nd", 0.2271, 0.122, 0.3599], ["O", 0.9703, 0.5247, 0.4301], ["Nd", 0.307, 0.1575, 0.8685], ["Nd", 0.0998, 0.205, 0.6355], ["Sc", 0.9401, 0.7931, 0.6514], ["Nd", 0.6311, 0.3537, 0.0549], ["Nd", 0.4062, 0.5244, 0.8766], ["Nd", 0.6788, 0.1978, 0.3275], ["N", 0.4842, 0.8847, 0.6255], ["O", 0.1025, 0.0323, 0.2365], ["N", 0.9226, 0.8363, 0.8215], ["Sc", 0.4849, 0.9999, 0.2709], ["Nd", 0.9853, 0.8803, 0.1773], ["O", 0.8699, 0.9621, 0.0391], ["N", 0.9064, 0.116, 0.7148], ["Sc", 0.3584, 0.2804, 0.1324], ["N", 0.5706, 0.7986, 0.4047], ["N", 0.7638, 0.5837, 0.6216], ["O", 0.9198, 0.8014, 0.3565], ["O", 0.1857, 0.0537, 0.7603], ["Nd", 0.4825, 0.1525, 0.5892], ["O", 0.7546, 0.3324, 0.4454], ["O", 0.4315, 0.6314, 0.2305], ["O", 0.3926, 0.4514, 0.0738], ["O", 0.4155, 0.2861, 0.7414], ["Sc", 0.4767, 0.7041, 0.5483], ["O", 0.615, 0.0665, 0.1538], ["O", 0.5406, 0.0679, 0.4112], ["Sc", 0.7939, 0.8367, 0.959], ["Sc", 0.5688, 0.2501, 0.8252], ["O", 0.7493, 0.681, 0.0235], ["O", 0.5311, 0.321, 0.2336], ["O", 0.7349, 0.0892, 0.5185], ["O", 0.6822, 0.2568, 0.6797]]}, "run_times": ["r²SCAN and HSE06 on the channel's crystal in our DFT code (4 atoms): 11 s on 16 vCPUs (Intel Xeon).", "melt, quench and vibrations of the glass with PET-MAD, 6 runs (99 atoms): 1,910 to 2,175 s each on 4 vCPUs (AMD EPYC).", "r²SCAN relaxation of the glass in our DFT code, 6 runs (99 atoms): 373 to 821 s each on 16 vCPUs (Intel Xeon).", "levels of the glass in our DFT code, once with HSE06 and twice with dielectric-dependent PBE0, 6 runs (99 atoms): 440 to 670 s each on 16 vCPUs (Intel Xeon).", "melt and quench of the insulator on the channel with PET-MAD, 10 runs (282 atoms): 551 to 1,430 s each on 16 vCPUs (AMD EPYC, Intel Xeon).", "r²SCAN relaxation of the stack in our DFT code, 10 runs (372 atoms): 757 to 1,486 s each on 16 vCPUs (Intel Xeon)."]}